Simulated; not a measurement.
{"formula": "CsFe(SO4)2", "space_group": "P-3", "property": "infrared spectrum", "method": {"name": "r²SCAN+U (U = 2.5 eV on Fe), from the harmonic vibrations at Γ and the Born charges, with those charges from Berry phases, and with the electronic permittivity in HSE06", "program": "dft", "known_error": "In our tests of r²SCAN on 200 measured infrared and Raman lines of 41 crystals, half of the frequencies were within 1.6% and nine in ten within 7%, soft ones worst, but no intensity was compared with a measurement; none of those tests was on a magnet."}, "notes": ["In our tests HSE06's electronic permittivity was 5% below the measured one in MnO, and 7 to 25% below PBEsol+U's in four oxides.", "By symmetry, the optical modes are 5Ag + 5Eg, seen in Raman spectra alone; and 6Au + 6Eu, seen in infrared spectra alone.", "Only a few kinds of bond are examined in naming a mode's motion, so it may also stretch others.", "The magnetic order has less symmetry than the atoms, and the modes are averaged over its domains, so any splitting that it causes is left out.", "The lines are at their harmonic, transverse frequencies. Stability away from Γ wasn't calculated. Intensities are areas, averaged over directions and for a mole of the formula as it's written. A relative one has the largest as 100, and is null where symmetry forbids the line. Brackets give the direction of the field that is absorbed. Only the main shares of the kinetic energy are given.", "The remaining notes are on the crystal's structure and ground state.", "In our tests on oxides, the gap in r²SCAN with a U missed measured ones by 0.5 eV on average, and was about as often too wide as too narrow.", "r²SCAN+U can choose the wrong magnetic order, or give one to a crystal that really has none."], "values": {"infrared_active_lines": 12, "strongest_line_cm-1": 1033, "its_intensity_km_per_mol": 5875, "total_intensity_km_per_mol": 10224, "highest_polar_longitudinal_frequency_cm-1": 1267, "lines": [{"frequency_cm-1": 65, "symmetry": "Eu (⊥ c)", "relative_intensity": 0, "raman_active": false, "kinetic_energy": "Cs 61%, O 22%"}, {"frequency_cm-1": 66, "symmetry": "Au (∥ c)", "relative_intensity": 0, "raman_active": false, "kinetic_energy": "Cs 65%, O 22%"}, {"frequency_cm-1": 108, "symmetry": "Eg", "relative_intensity": null, "raman_active": true, "kinetic_energy": "O 89%", "motion": "turns SO₄ groups"}, {"frequency_cm-1": 149, "symmetry": "Eu (⊥ c)", "relative_intensity": 0, "raman_active": false, "kinetic_energy": "O 87%", "motion": "turns SO₄ groups"}, {"frequency_cm-1": 182, "symmetry": "Eg", "relative_intensity": null, "raman_active": true, "kinetic_energy": "O 82%, S 18%", "motion": "shifts SO₄ groups"}, {"frequency_cm-1": 182, "symmetry": "Ag", "relative_intensity": null, "raman_active": true, "kinetic_energy": "O 76%, S 24%", "motion": "shifts SO₄ groups"}, {"frequency_cm-1": 206, "symmetry": "Au (∥ c)", "relative_intensity": 0, "raman_active": false, "kinetic_energy": "O 80%, Fe 19%", "motion": "turns SO₄ groups"}, {"frequency_cm-1": 243, "symmetry": "Eu (⊥ c)", "relative_intensity": 25, "raman_active": false, "kinetic_energy": "Fe 64%, O 32%"}, {"frequency_cm-1": 298, "symmetry": "Ag", "relative_intensity": null, "raman_active": true, "kinetic_energy": "O 87%", "motion": "turns SO₄ groups"}, {"frequency_cm-1": 368, "symmetry": "Au (∥ c)", "relative_intensity": 4, "raman_active": false, "kinetic_energy": "Fe 61%, O 34%", "motion": "stretches Fe–O"}, {"frequency_cm-1": 433, "symmetry": "Eu (⊥ c)", "relative_intensity": 2, "raman_active": false, "kinetic_energy": "O 98%", "motion": "bends SO₄ groups"}, {"frequency_cm-1": 448, "symmetry": "Eg", "relative_intensity": null, "raman_active": true, "kinetic_energy": "O 99%", "motion": "bends SO₄ groups"}, {"frequency_cm-1": 564, "symmetry": "Au (∥ c)", "relative_intensity": 2, "raman_active": false, "kinetic_energy": "O 76%, S 24%", "motion": "bends SO₄ groups"}, {"frequency_cm-1": 576, "symmetry": "Ag", "relative_intensity": null, "raman_active": true, "kinetic_energy": "O 81%, S 19%", "motion": "bends SO₄ groups"}, {"frequency_cm-1": 627, "symmetry": "Eg", "relative_intensity": null, "raman_active": true, "kinetic_energy": "O 71%, S 29%", "motion": "bends SO₄ groups"}, {"frequency_cm-1": 639, "symmetry": "Eu (⊥ c)", "relative_intensity": 5, "raman_active": false, "kinetic_energy": "O 68%, S 29%", "motion": "bends SO₄ groups"}, {"frequency_cm-1": 1021, "symmetry": "Au (∥ c)", "relative_intensity": 4, "raman_active": false, "kinetic_energy": "O 98%", "motion": "stretches S–O symmetrically"}, {"frequency_cm-1": 1028, "symmetry": "Eg", "relative_intensity": null, "raman_active": true, "kinetic_energy": "O 59%, S 41%", "motion": "stretches S–O antisymmetrically"}, {"frequency_cm-1": 1033, "symmetry": "Eu (⊥ c)", "relative_intensity": 100, "raman_active": false, "kinetic_energy": "O 59%, S 40%", "motion": "stretches S–O antisymmetrically"}, {"frequency_cm-1": 1034, "symmetry": "Ag", "relative_intensity": null, "raman_active": true, "kinetic_energy": "O 100%", "motion": "stretches S–O symmetrically"}, {"frequency_cm-1": 1187, "symmetry": "Au (∥ c)", "relative_intensity": 29, "raman_active": false, "kinetic_energy": "O 57%, S 43%", "motion": "stretches S–O antisymmetrically"}, {"frequency_cm-1": 1265, "symmetry": "Ag", "relative_intensity": null, "raman_active": true, "kinetic_energy": "O 56%, S 44%", "motion": "stretches S–O antisymmetrically"}]}, "structure": {"cell": {"a": 4.914, "c": 8.817}, "sites": [["Cs", "1a", 0, 0, 0], ["Fe", "1b", 0, 0, 0.5], ["S", "2d", "1/3", "2/3", 0.3095], ["O", "2d", "1/3", "2/3", 0.1446], ["O", "6g", 0.0753, 0.3609, 0.3661]], "relaxed_in": "r²SCAN+U (U = 2.5 eV on Fe)", "starting_structure": "a calculated one from the Materials Project"}, "ground_state": {"method": "r²SCAN+U", "program": "dft", "energy_above_hull_meV_per_atom": 0, "magnetic_order": "antiferromagnetic"}, "notes_on_the_results": {"notes": ["The Born charges, as means over directions and each element's atoms, are 1.39 for Cs, 3.95 for Fe, 4.22 for S and −1.72 for O. A line's dipole needn't follow from the mean Born charges, since their principal values run from 3.06 to 4.40 for Fe and from −3.40 to −0.89 for O."]}, "run_times": {"this_property": ["r²SCAN+U finite-difference Γ-point phonons with their ground state (24 atoms, 48 k-points, spin-polarised): 8.0 min on 16 vCPUs (AMD EPYC).", "r²SCAN+U single point with Berry-phase polarisation, 37 runs (24 atoms, 72 k-points, spin-polarised): 11 to 32 s each on 16 vCPUs (AMD EPYC), summing to 16 min.", "HSE06 single point (24 atoms, 12 k-points, spin-polarised): 31 s on 16 vCPUs (AMD EPYC).", "HSE06 DFPT permittivity and Born charges with their ground state (24 atoms, 12 k-points, further k-points of its own for the field's response, spin-polarised): 3.3 min on 32 vCPUs (AMD EPYC).", "Together these used 8.2 vCPU-hours."]}}